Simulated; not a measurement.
{"formula": "CuAl3As2Se2", "space_group": "P-4m2", "property": "spin–orbit splittings at the band edges", "method": {"name": "r²SCAN with spin–orbit coupling", "program": "dft", "known_error": "In our tests on 11 semiconductors with no atom heavier than tellurium, r²SCAN's split-off energies were typically 5% under the measured ones (in Carrier and Wei, arXiv:cond-mat/0403409), while its gaps are usually too narrow, and its spin splittings have had only one test against measurement (Sakano et al., arXiv:1205.3005)."}, "notes": ["The bands, and so the gap, were made self-consistent with spin–orbit coupling, with no atom moved.", "The remaining notes are on the crystal's structure and ground state.", "r²SCAN puts Cu's and Ag's filled d levels too high, so such a compound's gap is typically 0.6 to 1.1 eV too narrow, and can close."], "values": {"r²SCAN_gap_without_the_coupling_eV": 1.39, "r²SCAN_gap_with_the_coupling_eV": 1.37, "valence_top_at": "Γ", "conduction_bottom_at": "Γ", "valence_spin_splitting_meV": 1, "valence_spin_splitting_coefficient_α_eV_Å": 0.06, "conduction_spin_splitting_meV": 0, "conduction_spin_splitting_coefficient_α_eV_Å": "under 0.05"}, "structure": {"cell": {"a": 3.973, "c": 11.272}, "sites": [["Cu", "1a", 0, 0, 0], ["Al", "1d", 0, 0, 0.5], ["Al", "2f", 0.5, 0.5, 0.247], ["As", "2g", 0, 0.5, 0.3728], ["Se", "2g", 0, 0.5, 0.8779]], "relaxed_in": "r²SCAN", "starting_structure": "a calculated one, made by putting other elements into a structure from the Materials Project or the Crystallography Open Database and relaxing it with the learned potential PET-OMat"}, "ground_state": {"method": "r²SCAN", "program": "dft", "energy_above_hull_meV_per_atom": 10, "magnetic_order": "none"}, "notes_on_the_results": {"notes": ["Without the coupling, neither edge is a threefold level that lies clear of the other bands, so no split-off energy is given.", "Spins at the valence edge: the band's two branches lie within 1 meV of each other. Near Γ they part by 2αk, with a linear coefficient α of 0.06 eV Å across [0 0 1] and next to nothing along it. The two branches carry next to no spin.", "Spins at the conduction edge: the band's two branches lie within 1 meV of each other. Near Γ they have no splitting that is linear in k, or one with a coefficient under 0.05 eV Å."]}, "run_times": {"this_property": ["r²SCAN+SOC single point with band energies (8 atoms, 50 k-points, with a search for the band edges): 53 s on 16 vCPUs (AMD EPYC)."]}}